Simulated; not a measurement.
{"formula": "Sc4MnPt5", "space_group": "P4/mmm", "property": "plasma frequency and Fermi velocity", "method": {"name": "r²SCAN", "program": "The DFT code and BoltzTraP2 26.3.1", "known_error": "In our tests on 28 metals, its plasma frequencies missed the measured ones by 13% in the median and were mostly too high, most of all in the magnets Fe and FeSn, at 1.7 and 2.6 times the measured."}, "notes": ["BoltzTraP2 interpolated the bands from 304 irreducible k-points. The sums over the Fermi surface are at 300 K, without spin–orbit coupling. The plasma frequency is Drude's, unscreened. All electrons are taken to have one mean free path λ, which isn't calculated. Correlations that make electrons heavier are left out.", "These are the figures of the magnetic order that is given, and can change much with that order.", "The remaining notes are on the crystal's structure and ground state.", "r²SCAN can give a metal moments that are too large, or that the real one lacks, and can choose the wrong order."], "caution": "The crystal's structure or ground state is in some doubt; see the notes after the results.", "structure": {"cell": {"a": 3.272, "c": 16.05}, "sites": [["Sc", "2g", 0, 0, 0.1903], ["Sc", "2g", 0, 0, 0.3964], ["Mn", "1a", 0, 0, 0], ["Pt", "1d", 0.5, 0.5, 0.5], ["Pt", "2h", 0.5, 0.5, 0.0925], ["Pt", "2h", 0.5, 0.5, 0.2929]], "relaxed_in": "r²SCAN", "starting_structure": "a calculated one from the Alexandria database"}, "values": {"plasma_frequency_eV": 6.19, "rms_fermi_velocity_1e5_m_per_s": 7.32, "resistivity_times_mean_free_path_1e-16_ohm_m2": 9.73, "lowest_plasma_frequency_eV": 5.61, "highest_plasma_frequency_eV": 6.47, "resistivity_times_mean_free_path_along_best_axis_1e-16_ohm_m2": 9.04, "resistivity_times_mean_free_path_along_worst_axis_1e-16_ohm_m2": 11.5, "spin_polarisation_of_current_percent": -12}, "ground_state": {"method": "r²SCAN", "program": "dft", "energy_above_hull_meV_per_atom": 26, "magnetic_order": "ferromagnetic", "kind_of_order_is_decided_in_this_method": false}, "notes_on_the_results": {"notes": ["The plasma frequency is 6.47 eV in the ab plane and 5.61 along c, with a root mean square of 6.19.", "The resistivity times λ is 9.04 × 10⁻¹⁶ Ω m² in the ab plane and 11.5 along c, with a harmonic mean of 9.73.", "The mean plasma frequency is 4.11 eV for the majority spin and 4.63 eV for the minority spin, which add in squares. In these sums the two spins have 0.22 and 0.25 states per eV and atom, with root-mean-square velocities of 7.15 and 7.46 × 10⁵ m/s. With one relaxation time, the current's spin polarisation is 12%, in favour of the minority spin.", "The remaining notes are on the crystal's structure and ground state.", "The magnetic order is undecided, since the lowest states are too close to rank with confidence."]}, "run_times": {"this_property": ["r²SCAN single point with band energies, 5 runs (10 atoms, 512 k-points, spin-polarised): from 14 s (bands at 128 k-points) to 38 s (bands at 320 k-points) on 16 vCPUs (AMD EPYC), summing to 2.1 min.", "BoltzTraP2, band interpolation and Boltzmann transport, 3 runs (10 atoms, 17 bands): from 31 s (304 irreducible k-points) to 44 s (56 irreducible k-points) on 4 vCPUs (AMD EPYC), summing to 1.8 min.", "Together these used 41 vCPU-minutes."]}}